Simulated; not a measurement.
{"formula": "AgInMo2O8", "space_group": "C2", "property": "Bader charges", "method": {"name": "r²SCAN, with Bader's analysis of the density", "program": "our DFT code", "known_error": "In our tests on over 100 crystals, our DFT code's and VASP's mean charges of an element differed by 0.01 e in the median, and by about 0.3 e at most, in perchlorates, where our DFT code's match a calculation with all the electrons."}, "notes": ["Sites are numbered by element in the order of the structure's list, and are given only where an element's atoms differ by 0.05 e or more.", "A Bader charge is not an oxidation state: in a salt it's usually smaller, and in an alloy it also counts how the atoms share the space.", "Our own script averages the atoms' charges, and gives any maximum of the density on a bond between two like atoms of a non-metal or metalloid to those atoms.", "Electrons between the atoms, as in an electride, count as an atom's unless the density has a maximum there.", "The remaining notes are on the crystal's structure and ground state.", "Without a U, r²SCAN can turn an insulating oxide or halide with moments into a metal.", "r²SCAN can give a metal moments that are too large, or that the real one lacks, and can choose the wrong order."], "caution": "The crystal's structure or ground state is in some doubt; see the notes after the results.", "structure": {"cell": {"a": 7.019, "b": 37.766, "c": 4.967, "beta": 134.32}, "sites": [["Ag", "2a", 0, 0, 0], ["Ag", "2a", 0, 0.1673, 0], ["Ag", "2b", 0, 0.2276, 0.5], ["In", "2a", 0, 0.8213, 0], ["In", "2b", 0, 0.0697, 0.5], ["In", "2b", 0, 0.4247, 0.5], ["Mo", "2a", 0, 0.3458, 0], ["Mo", "2a", 0, 0.4958, 0], ["Mo", "2a", 0, 0.6459, 0], ["Mo", "2b", 0, 0.5882, 0.5], ["Mo", "2b", 0, 0.7534, 0.5], ["Mo", "2b", 0, 0.9028, 0.5], ["O", "4c", 0.1415, 0.4689, 0.3988], ["O", "4c", 0.1509, 0.9307, 0.8898], ["O", "4c", 0.152, 0.3189, 0.39], ["O", "4c", 0.1538, 0.7805, 0.907], ["O", "4c", 0.1911, 0.3908, 0.4027], ["O", "4c", 0.1912, 0.8588, 0.9029], ["O", "4c", 0.1925, 0.629, 0.4891], ["O", "4c", 0.2238, 0.5992, 0.0193], ["O", "4c", 0.2306, 0.6749, 0.0855], ["O", "4c", 0.2323, 0.5579, 0.572], ["O", "4c", 0.238, 0.021, 0.8774], ["O", "4c", 0.2443, 0.7266, 0.5995]], "relaxed_in": "r²SCAN", "starting_structure": "a calculated one from the Materials Project"}, "values": {"mean_charges_e": {"Ag": 0.82, "In": 2.07, "Mo": 2.79, "O": -1.06}, "charges_of_unlike_sites_e": {"Ag1": 0.79, "Ag2": 0.86, "Ag3": 0.79, "Mo1": 2.83, "Mo2": 2.74, "Mo3": 2.76, "Mo4": 2.88, "Mo5": 2.71, "Mo6": 2.83, "O1": -1.07, "O2": -1.0, "O3": -0.96, "O4": -1.11, "O5": -1.16, "O6": -1.16, "O7": -1.1, "O8": -1.16, "O9": -0.95, "O10": -1.07, "O11": -1.02, "O12": -0.97}, "mean_basin_volumes_Å3": {"Ag": 18.0, "In": 11.7, "Mo": 9.5, "O": 13.5}}, "ground_state": {"method": "r²SCAN", "program": "our DFT code", "energy_above_hull_meV_per_atom": 20, "magnetic_order": "ferromagnetic", "kind_of_order_is_decided_in_this_method": false}, "notes_on_the_results": {"notes": ["The remaining notes are on the crystal's structure and ground state.", "The crystal's relaxation moved far from the starting structure."]}, "run_times": {"this_property": ["Our DFT code, r²SCAN single point with Bader charges (36 atoms, 192 k-points, spin-polarised): 9.8 min on 16 vCPUs (Intel Xeon)."]}}